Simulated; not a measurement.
{"formula": "K2MgUS4", "space_group": "P2/m", "property": "band gap", "method": {"name": "HSE06, without phonons or spin–orbit coupling", "program": "dft", "known_error": "We have no test on such magnets, and in our tests on four magnetic dioxides of actinides HSE06 missed the measured gap by 0.3 eV on average."}, "notes": ["HSE06 with spin–orbit coupling isn't set up here for magnets.", "Spin–orbit coupling, which is left out, splits a partly filled f shell, and may change this gap markedly.", "The remaining notes are on the crystal's structure and ground state.", "A partly filled 5f shell has several states in r²SCAN, and a calculation can end in one that is up to 0.1 eV per atom above the lowest, with another gap and another ranking of the magnetic orders.", "The ground state's moments on uranium are the spins alone, without the orbital moments that spin–orbit coupling brings. The real moments on uranium, and their order, may be quite different, or they may vanish.", "r²SCAN puts the filled 5f levels of uranium too high and the empty ones too low, so the real gap may be much wider than r²SCAN's.", "The ground state's two gaps alone don't show whether spin–orbit coupling has inverted the bands.", "r²SCAN+rVV10 can choose the wrong magnetic order, or give one to a crystal that really has none."], "caution": "The crystal's structure or ground state is in some doubt; see the notes after the results.", "values": {"band_gap_eV": 2.38, "gap_type": "direct", "valence_top_at": "Γ", "conduction_bottom_at": "Γ", "least_direct_gap_eV": 2.38, "band_gap_with_spin_orbit_eV": null}, "structure": {"cell": {"a": 6.714, "b": 4.034, "c": 7.614, "beta": 107.72}, "sites": [["K", "1a", 0, 0, 0], ["K", "1e", 0.5, 0.5, 0], ["Mg", "1f", 0, 0.5, 0.5], ["U", "1g", 0.5, 0, 0.5], ["S", "2m", 0.2316, 0, 0.6956], ["S", "2n", 0.2608, 0.5, 0.2963]], "relaxed_in": "r²SCAN+rVV10", "starting_structure": "a calculated one from the Alexandria database"}, "ground_state": {"method": "r²SCAN+rVV10", "program": "dft", "energy_above_hull_meV_per_atom": 28, "band_gap_eV": 0.49, "band_gap_with_spin_orbit_eV": 0.32, "magnetic_order": "ferromagnetic", "kind_of_order_is_decided_in_this_method": false}, "notes_on_the_results": {"notes": ["Both edges belong to the majority spin.", "The remaining notes are on the crystal's structure and ground state.", "The magnetic order is undecided, since the states that were compared may fill their orbitals differently.", "The gap depends on the magnetic order: on the k-points of the final runs in r²SCAN+rVV10, an order with opposed spins at +17.2 meV per U has a gap about 0.3 eV wider than the given order's."]}, "run_times": {"this_property": ["HSE06 single point with band energies, 2 runs (8 atoms, 45 k-points, bands at 7 k-points, spin-polarised): 4.0 to 4.7 min each on 16 vCPUs (Intel Xeon).", "PBEsol+U single point, 3 runs (8 atoms, 12 k-points, spin-polarised): 6 to 33 s each on 4 vCPUs (Intel Xeon), summing to 61 s.", "PBEsol+U search for the lowest filling of the orbitals (8 atoms, 12 k-points, spin-polarised, light settings): 84 s on 4 vCPUs (Intel Xeon).", "Together these used 2.5 vCPU-hours."]}}